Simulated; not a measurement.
{"formula": "Cs2CaZn3F12", "space_group": "R-3m", "property": "Bader charges", "method": {"name": "r²SCAN, with Bader's analysis of the density", "program": "our DFT code", "known_error": "In our tests on over 100 crystals, our DFT code's and VASP's mean charges of an element differed by 0.01 e in the median, and by about 0.3 e at most, in perchlorates, where our DFT code's match a calculation with all the electrons."}, "notes": ["A Bader charge is not an oxidation state: in a salt it's usually smaller, and in an alloy it also counts how the atoms share the space.", "Our own script averages the atoms' charges, and gives any maximum of the density on a bond between two like atoms of a non-metal or metalloid to those atoms.", "Electrons between the atoms, as in an electride, count as an atom's unless the density has a maximum there.", "The remaining notes are on the crystal's structure and ground state.", "Without a U, r²SCAN can turn an insulating oxide or halide with moments into a metal.", "r²SCAN can give a metal moments that are too large, or that the real one lacks, and can choose the wrong order."], "caution": "The crystal's structure or ground state is in some doubt; see the notes after the results.", "structure": {"cell": {"a": 7.465, "c": 18.015}, "sites": [["Cs", "6c", 0, 0, 0.3856], ["Ca", "3a", 0, 0, 0], ["Zn", "9d", 0.5, 0, 0.5], ["F", "18h", 0.1281, 0.8719, 0.173], ["F", "18h", 0.1525, 0.8475, 0.9391]], "relaxed_in": "r²SCAN", "starting_structure": "a calculated one from the Alexandria database"}, "values": {"mean_charges_e": {"Cs": 0.95, "Ca": 1.69, "Zn": 1.69, "F": -0.72}, "mean_basin_volumes_Å3": {"Cs": 37.7, "Ca": 11.8, "Zn": 7.5, "F": 15.0}}, "ground_state": {"method": "r²SCAN", "program": "our DFT code", "energy_above_hull_meV_per_atom": 24, "magnetic_order": "ferromagnetic", "kind_of_order_is_decided_in_this_method": false}, "notes_on_the_results": {"notes": ["The remaining notes are on the crystal's structure and ground state.", "The magnetic order is undecided, since the lowest states are too close to rank with confidence.", "The ground state's Fermi level lies about 0.5 eV below a gap of about 5.8 eV, with 2 holes between them for every 18 atoms."]}, "run_times": {"this_property": ["Our DFT code, r²SCAN single point with Bader charges (18 atoms, 400 k-points, spin-polarised): 59 s on 16 vCPUs (Intel Xeon)."]}}